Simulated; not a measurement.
{"formula": "Sc4O", "space_group": "Cmce", "property": "Raman spectrum", "method": {"name": "harmonic modes at Γ, from force constants by displacements in r²SCAN", "program": "The DFT code, with our own scripts for the modes and their symmetries", "known_error": "In our tests on 8 metals, half of 23 measured Raman lines were met within 2.1%, but three were 13 to 15% off."}, "notes": ["The lines' areas aren't calculated.", "Scattering by magnons is left out.", "The k-points can move a metal's low modes far: in our tests a denser mesh raised one by half in one metal, and made a large imaginary one real in another.", "The remaining notes are on the crystal's structure and ground state.", "r²SCAN can give a metal moments that are too large, or that the real one lacks, and can choose the wrong order."], "caution": "Some of these results are doubtful; see the notes after them.", "values": {"lines_allowed_by_symmetry": 12, "strongest_line_cm-1": null, "strongest_line_percent_of_area": null, "strongest_line_efficiency_1e-9_per_cm_per_sr": null, "total_efficiency_1e-9_per_cm_per_sr": null, "lines": [{"frequency_cm-1": 85, "symmetry": "B1g", "kinetic_energy_and_motion": "Sc 100%"}, {"frequency_cm-1": 115, "symmetry": "Ag", "kinetic_energy_and_motion": "Sc 100%"}, {"frequency_cm-1": 125, "symmetry": "B2g", "kinetic_energy_and_motion": "Sc 100%"}, {"frequency_cm-1": 151, "symmetry": "B1g", "kinetic_energy_and_motion": "Sc 100%"}, {"frequency_cm-1": 167, "symmetry": "B3g", "kinetic_energy_and_motion": "Sc 100%"}, {"frequency_cm-1": 187, "symmetry": "B3g", "kinetic_energy_and_motion": "Sc 100%"}, {"frequency_cm-1": 194, "symmetry": "Ag", "kinetic_energy_and_motion": "Sc 100%"}, {"frequency_cm-1": 204, "symmetry": "B1g", "kinetic_energy_and_motion": "Sc 100%"}, {"frequency_cm-1": 213, "symmetry": "B2g", "kinetic_energy_and_motion": "Sc 100%"}, {"frequency_cm-1": 233, "symmetry": "B3g", "kinetic_energy_and_motion": "Sc 100%"}, {"frequency_cm-1": 252, "symmetry": "Ag", "kinetic_energy_and_motion": "Sc 100%"}, {"frequency_cm-1": 325, "symmetry": "B3g", "kinetic_energy_and_motion": "Sc 100%"}], "optical_modes_by_where_symmetry_allows_them": {"Raman": "3Ag + 3B1g + 2B2g + 4B3g", "infrared": "5B1u + 4B2u + 3B3u", "neither Raman nor infrared": "3Au"}}, "structure": {"cell": {"a": 6.4, "b": 11.4, "c": 5.305}, "sites": [["Sc", "8e", 0.25, 0.0706, 0.25], ["Sc", "8f", 0, 0.1681, 0.7818], ["O", "4a", 0, 0, 0]], "relaxed_in": "r²SCAN", "starting_structure": "a calculated one from the Alexandria database"}, "ground_state": {"method": "r²SCAN", "program": "dft", "energy_above_hull_meV_per_atom": 20, "magnetic_order": "ferromagnetic", "kind_of_order_is_decided_in_this_method": false}, "notes_on_the_results": {"notes": ["In r²SCAN the crystal has no gap, so any laser would be in resonance.", "A separate calculation of its harmonic spectrum, by frozen waves, found no imaginary mode at its own wavevectors.", "The remaining notes are on the crystal's structure and ground state.", "The magnetic order is undecided, since the lowest states are too close to rank with confidence."]}, "run_times": {"this_property": ["r²SCAN finite-difference Γ-point phonons with their ground state (10 atoms, 504 k-points, spin-polarised): 21 min on 16 vCPUs (Intel Xeon)."]}}